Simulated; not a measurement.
{"series": "Ni in place of Si at the interfaces of TiSi2 (C54)", "what_changes": "the other material or the faces that meet", "about": "These values are gathered from the members' own records, and the series may have further members that aren't given here. A pair of members is compared in the methods that have both. The methods disagree on it if two put it in opposite orders, each by more than any stated margin, and it's otherwise too close to tell if one is within that margin. Signs are counted likewise. A percentage is null where the mean size is within the margin. Agreement between methods doesn't show that they're right.", "quantities": [{"quantity": "segregation energy, in eV: the guest's lowest form at the interface less its lowest in the bulk, so negative where it's bound", "methods_and_checks": [{"for": ["coincidence interface of C54 TiSi2(001) with two sheets of graphene"], "about": "r²SCAN+rVV10 relaxations, from a learned potential's search, with the other methods as single points on those structures, scaled to their own lattices. They're at 0 K, with one guest in a small periodic cell. A guest is kept to its named sort of site, in the bulk too, though it may prefer another. In our tests on 6 cases at interfaces, twice the area moved the lowest segregation energy by 0.04 eV on average (8% of the mean size, and at most 0.11 eV), and the change in the work of separation by 0.07 eV on average (8% of the mean size, and at most 0.18 eV). Harder searches on other potentials found a form over 0.05 eV lower, in the bulk or at the interface, in none of 20 random cases, and on the faces in 4 of 20. None of those tests had a compound wire or SiO2. Too few measurements could be compared to pass or fail our segregation energies at interfaces. Against the only one, a loosely measured enthalpy at Al's interface with Al₂O₃, r²SCAN bound the guest too weakly, by 57% of the measured size."}, {"for": ["coincidence interface of C54 TiSi2(001) with Si-terminated 3C-SiC(111)", "coherent interface of C54 TiSi2(001) with O-terminated α-quartz SiO2(0001)"], "about": "r²SCAN relaxations, from a learned potential's search, with the other methods as single points on those structures, scaled to their own lattices. They're at 0 K, with one guest in a small periodic cell. A guest is kept to its named sort of site, in the bulk too, though it may prefer another. In our tests on 6 cases at interfaces, twice the area moved the lowest segregation energy by 0.04 eV on average (8% of the mean size, and at most 0.11 eV), and the change in the work of separation by 0.07 eV on average (8% of the mean size, and at most 0.18 eV). Harder searches on other potentials found a form over 0.05 eV lower, in the bulk or at the interface, in none of 20 random cases, and on the faces in 4 of 20. None of those tests had a compound wire or SiO2. Too few measurements could be compared to pass or fail our segregation energies at interfaces. Against the only one, a loosely measured enthalpy at Al's interface with Al₂O₃, r²SCAN bound the guest too weakly, by 57% of the measured size."}], "members": [{"member": "coincidence interface of C54 TiSi2(001) with two sheets of graphene", "note": "The clean interface already has Si on a site of the crystal's Ti (2.0 Å from the plane). Sites here are named by their atoms in the clean cell. So a guest or vacancy in such an atom's place is really on the other sublattice, and its binding includes that antisite's removal, while the other element in its place restores the crystal's order.", "r²SCAN+rVV10": -2.14, "rev-vdW-DF2": -1.85, "RPBE+D4": -2.23}, {"member": "coincidence interface of C54 TiSi2(001) with Si-terminated 3C-SiC(111)", "note": "The clean interface already has Ti on a site of the crystal's Si (0.8 Å from the plane) and Si on a site of the crystal's Ti (1.4 Å from the plane). Sites here are named by their atoms in the clean cell. So a guest or vacancy in such an atom's place is really on the other sublattice, and its binding includes that antisite's removal, while the other element in its place restores the crystal's order.", "r²SCAN": -2.4, "PBEsol": -2.34, "RPBE": -2.14}, {"member": "coherent interface of C54 TiSi2(001) with O-terminated α-quartz SiO2(0001)", "r²SCAN": -1.58, "PBEsol": -1.57, "RPBE": -1.43}], "agreement": {"margin": 0.05, "all methods": {"on_each_member's_sign": {"agree": 3, "disagree": 0}, "on_each_pair's_order": {"agree": 1, "disagree": 0}}, "PBEsol against r²SCAN": {"on_each_member's_sign": {"agree": 2, "disagree": 0}, "on_each_pair's_order": {"agree": 1, "disagree": 0}, "mean_difference": 0.035, "mean_absolute_difference_as_percent_of_the_mean_size": 1.8, "mean_absolute_difference_in_changes_between_members_as_percent_of_their_mean_size": 6.1}, "RPBE against r²SCAN": {"on_each_member's_sign": {"agree": 2, "disagree": 0}, "on_each_pair's_order": {"agree": 1, "disagree": 0}, "mean_difference": 0.205, "mean_absolute_difference_as_percent_of_the_mean_size": 10.3, "mean_absolute_difference_in_changes_between_members_as_percent_of_their_mean_size": 13.4}}}, {"quantity": "change in the ideal work of separation, in eV for each guest, when the interface is parted into two free faces, with the guest on the face of the wire", "methods_and_checks": [{"for": ["coincidence interface of C54 TiSi2(001) with two sheets of graphene"], "about": "r²SCAN+rVV10 relaxations, from a learned potential's search, with the other methods as single points on those structures, scaled to their own lattices. They're at 0 K, with one guest in a small periodic cell. A guest is kept to its named sort of site, in the bulk too, though it may prefer another. In our tests on 6 cases at interfaces, twice the area moved the lowest segregation energy by 0.04 eV on average (8% of the mean size, and at most 0.11 eV), and the change in the work of separation by 0.07 eV on average (8% of the mean size, and at most 0.18 eV). Harder searches on other potentials found a form over 0.05 eV lower, in the bulk or at the interface, in none of 20 random cases, and on the faces in 4 of 20. None of those tests had a compound wire or SiO2. This sort missed its lab check, of the sign of a guest's effect on adhesion. With the guest in the lowest form that counted on either face, r²SCAN (in some cases r²SCAN+rVV10) had the right sign in 12 of 13 cases where it lowers a measured adhesion, and in 6 of 11 where it raises one (3 of 11 before we found values on oxides' faces unsound, and stopped counting them). With the guest kept on the wire's face those were 9 of 13 and 9 of 11. Most of the measurements are loose, and a bare face can be far more reactive than a real one."}, {"for": ["coincidence interface of C54 TiSi2(001) with Si-terminated 3C-SiC(111)", "coherent interface of C54 TiSi2(001) with O-terminated α-quartz SiO2(0001)"], "about": "r²SCAN relaxations, from a learned potential's search, with the other methods as single points on those structures, scaled to their own lattices. They're at 0 K, with one guest in a small periodic cell. A guest is kept to its named sort of site, in the bulk too, though it may prefer another. In our tests on 6 cases at interfaces, twice the area moved the lowest segregation energy by 0.04 eV on average (8% of the mean size, and at most 0.11 eV), and the change in the work of separation by 0.07 eV on average (8% of the mean size, and at most 0.18 eV). Harder searches on other potentials found a form over 0.05 eV lower, in the bulk or at the interface, in none of 20 random cases, and on the faces in 4 of 20. None of those tests had a compound wire or SiO2. This sort missed its lab check, of the sign of a guest's effect on adhesion. With the guest in the lowest form that counted on either face, r²SCAN (in some cases r²SCAN+rVV10) had the right sign in 12 of 13 cases where it lowers a measured adhesion, and in 6 of 11 where it raises one (3 of 11 before we found values on oxides' faces unsound, and stopped counting them). With the guest kept on the wire's face those were 9 of 13 and 9 of 11. Most of the measurements are loose, and a bare face can be far more reactive than a real one."}], "members": [{"member": "coincidence interface of C54 TiSi2(001) with two sheets of graphene", "note": "So its faces are metastable, and the value of a guest that disturbs them is unsure by up to about 0.4 eV. The clean interface already has Si on a site of the crystal's Ti (2.0 Å from the plane). Sites here are named by their atoms in the clean cell. So a guest or vacancy in such an atom's place is really on the other sublattice, and its binding includes that antisite's removal, while the other element in its place restores the crystal's order.", "r²SCAN+rVV10": -0.02, "rev-vdW-DF2": 0.11, "RPBE+D4": 0.23}, {"member": "coincidence interface of C54 TiSi2(001) with Si-terminated 3C-SiC(111)", "note": "In r²SCAN, PBEsol and RPBE, on the faces, the cell without the guest is magnetic, and the guest can change its moments. The clean interface already has Ti on a site of the crystal's Si (0.8 Å from the plane) and Si on a site of the crystal's Ti (1.4 Å from the plane). Sites here are named by their atoms in the clean cell. So a guest or vacancy in such an atom's place is really on the other sublattice, and its binding includes that antisite's removal, while the other element in its place restores the crystal's order.", "r²SCAN": 0.03, "PBEsol": 0.22, "RPBE": 0.14}, {"member": "coherent interface of C54 TiSi2(001) with O-terminated α-quartz SiO2(0001)", "note": "In r²SCAN, on the faces, the cell without the guest is magnetic, which may be an artefact. The clean TiSi2 parts more easily within itself, so this isn't where the joint would break, and its own atoms may also gain by staying on the other face. So its faces are metastable, and the value of a guest that disturbs them is unsure by up to about 1.6 eV. The bare oxygen-rich face is far more reactive than a real one, and the lowest way of pairing its oxygens wasn't searched for.", "r²SCAN": -0.19, "PBEsol": 0.04, "RPBE": -0.03}], "agreement": {"margin": 0.05, "all methods": {"on_each_member's_sign": {"agree": 0, "disagree": 0, "too_close_to_tell": 3}, "on_each_pair's_order": {"agree": 1, "disagree": 0}}, "PBEsol against r²SCAN": {"on_each_member's_sign": {"agree": 0, "disagree": 0, "too_close_to_tell": 2}, "on_each_pair's_order": {"agree": 1, "disagree": 0}, "mean_difference": 0.21, "mean_absolute_difference_as_percent_of_the_mean_size": 190.9, "mean_absolute_difference_in_changes_between_members_as_percent_of_their_mean_size": 18.2}, "RPBE against r²SCAN": {"on_each_member's_sign": {"agree": 0, "disagree": 0, "too_close_to_tell": 2}, "on_each_pair's_order": {"agree": 1, "disagree": 0}, "mean_difference": 0.135, "mean_absolute_difference_as_percent_of_the_mean_size": 122.7, "mean_absolute_difference_in_changes_between_members_as_percent_of_their_mean_size": 22.7}}}]}